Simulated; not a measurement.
{"film": "amorphous In–Ga–Zn oxide (In:Ga:Zn = 3:2:1)", "defect": "one added H", "method": "Plane-wave PAW DFT in VASP 6.6.1, with the potentials In_d, Ga_d_GW, Zn, O and H, at 450 eV, in a periodic amorphous cell of about 72 metal atoms, made self-consistent at the one k-point (¼, ¼, ¼). Each run begins with a rough one in PBEsol, which in a charged cell gives a BRMIX warning, as it starts from neutral atoms. Every run is a single point at a structure that r²SCAN relaxed in our DFT code, in a cell that a learned potential had quenched. A defect's structure is a minimum from a search about one site. It needn't be the lowest there, nor its charge the stable one. The cell has one defect for about 100 O, and a uniform background cancels any charge. Its O are matched to the perfect film's by the least movement, which also names any vacant site, and a distance from the defect is from the nearest of that site and its H. r²SCAN and LAK are meta-GGAs, and HSE06 is a screened hybrid. A quadrupole coupling, as NMR sees it, is C_Q = eQV_zz/h, where V_zz is the largest principal value in size of the electric field gradient at the nucleus, with the atoms at rest and no spin. η is that tensor's asymmetry, from 0 to 1, and near 1 the sign of C_Q means little. Q is 2.85783 for ²H, −25.58 for ¹⁷O, 772 for ¹¹⁵In, 107 for ⁷¹Ga and 122 for ⁶⁷Zn, in mb (Pyykkö, Mol. Phys. 116, 1328, 2018), the last good to 8%. The cores are frozen, so their polarisation is left out. The atoms described are any H, any hydroxyl's O, the nearest metal to any H on metal and, where electrons are trapped, the nearby metal or pair of metals whose spheres gain most s electrons in r²SCAN. Beside an H, those must also match the metals that hold the electrons in our DFT code. If that leaves no O or no metal, the most changed one is added, which is that within 4 Å whose 1s level the defect moves most, up or down. In, Ga and Zn count as bonded to O within 2.65, 2.35 and 2.5 Å, and to H within 2.45, 2.2 and 2.25, and H to O within 1.3.", "film's_making": "The film is modelled by 8 cubic, periodic and stoichiometric cells of 174 atoms, with no surface and no hydrogen of their own. A learned potential cooled each from a melt, at 10 K/ps from 1,900 to 700 K, at no pressure. r²SCAN relaxed the cells to zero pressure, though a cube keeps a shear stress of about 1 GPa, and aged them: it put a vacancy (neutral, and +2) or a proton at each O, or a hydride beside each metal atom, relaxed, undid that and relaxed again, and kept any form that was over 0.04 eV lower with no O–O or metal–metal bond. A wider search can still find lower ones. A sputtered or ALD film isn't made so, and its structure may differ.", "known_errors": "Against PySCF's r²SCAN with all electrons in 11 small molecules, the gradients at In, Ga and Zn were on average 10 to 12% too small with the usual potentials, and 2 to 4% with semicore ones, which free the next s and p shells. With either they were about 4% too small at O, and 3% too large at H. In four cells of amorphous InGaZnO₄, semicore potentials raised In's by 10%, Ga's by 9% and Zn's by 4%. No value here is corrected for that. In five defects' cells with the usual potentials, a cutoff of 600 eV or four k-points moved an element's in r²SCAN by under 1% on average. No larger cell was tried, and no second code has repeated a film.", "lab_check": "Against seven measured couplings of Zn, Ga and O in crystalline oxides and hydroxides, r²SCAN's median miss was 20%, which misses our bar of 15%, LAK's 20% and HSE06's 18%. r²SCAN's were 20 to 26% too small at three Ga, 43% at the one Zn, and up to 17% too large at three O. With semicore potentials, which we tried afterwards, its median miss was 18%. We found none at In or H, or in a film.", "series": "Quadrupole couplings: added H atoms in amorphous In–Ga–Zn oxide (In:Ga:Zn = 3:2:1)", "cell": {"name": "cell 2, site 82", "atoms_with_no_defect": "In36 Ga24 Zn12 O102", "side_Å": 13.08, "film's_density_g/cm³": 6.15}, "charge": "−1", "hydrogen_is": "H on metal", "atoms_within_4_Å_of_the_defect_or_described_below,_by_their_numbers_in_this_cell,_xyz_in_Å": "H 174: 0.00 0.00 0.00; In 1: -1.56 0.75 0.13; In 10: 0.41 -1.34 -1.43; O 125: 1.46 -1.39 0.70; O 167: 1.98 0.16 -1.64; O 173: -1.63 -0.72 -1.94; Ga 55: 0.24 -1.53 2.15; Ga 40: 2.68 0.09 0.33; O 79: -1.29 -0.52 2.31; O 82: -1.06 2.15 -1.39; O 103: 2.31 1.79 0.80; O 143: -1.82 2.33 1.44; O 132: -3.44 -0.14 0.20; Ga 57: 1.72 1.76 -2.50; O 93: -0.25 -3.39 -1.07; In 3: -1.51 1.15 -3.08; Zn 65: -1.67 1.37 3.09; O 101: 2.13 -2.67 -1.80; Zn 62: 2.90 -2.72 0.23", "about_this_form": ["This form came from a search for H on metal, which usually isn't the lowest at this charge: in r²SCAN a hydroxyl beside a metal–metal bond is often lower."], "nuclei": [{"nucleus": "²H of atom 174", "is": "an H on metal", "neighbours_(and_how_many_O_each_metal_has)": "In at 1.74 Å (5 O), In at 2.00 Å (6 O); nearest O at 2.13 and 2.57 Å", "C_Q_MHz": {"r²SCAN": 0.065, "LAK": 0.068, "HSE06": 0.066}, "η": {"r²SCAN": 0.34, "LAK": 0.34, "HSE06": 0.35}}, {"nucleus": "¹⁷O of atom 173", "is": "the most changed O within 4 Å", "neighbours_(and_how_many_O_each_metal_has)": "In at 2.19 Å (6 O), In at 2.19 Å (5 O), In at 2.23 Å (5 O), In at 2.50 Å (6 O), In at 2.54 Å (5 O)", "from_the_defect_Å": 2.64, "in_the_perfect_film": "In at 2.12 Å (6 O), In at 2.22 Å (5 O), In at 2.24 Å (5 O), In at 2.30 Å (5 O)", "moved_from_there_Å": 0.41, "in_the_perfect_film_in_r²SCAN": {"C_Q_MHz": -2.23, "η": 0.41}, "C_Q_MHz": {"r²SCAN": 2.86, "LAK": 2.74, "HSE06": 2.95}, "η": {"r²SCAN": 0.18, "LAK": 0.15, "HSE06": 0.18}}, {"nucleus": "¹¹⁵In of atom 1", "is": "the nearest metal to an H on metal", "neighbours": "O at 2.06, 2.08, 2.12, 2.54 and 2.54 Å; H at 1.74 Å; nearest metal Zn at 3.03 Å", "from_the_defect_Å": 1.74, "in_the_perfect_film": "O at 2.07, 2.10, 2.11, 2.11 and 2.22 Å; nearest metal Zn at 2.94 Å", "moved_from_there_Å": 0.03, "in_the_perfect_film_in_r²SCAN": {"C_Q_MHz": 247, "η": 0.2}, "C_Q_MHz": {"r²SCAN": -264, "LAK": -263, "HSE06": -272}, "η": {"r²SCAN": 0.78, "LAK": 0.79, "HSE06": 0.81}}], "other_atoms_within_4_Å": {"columns": "the atom (and its neighbours), its distance from the defect in Å, C_Q in MHz in the perfect film in r²SCAN, the same here in r²SCAN, LAK and HSE06, and η here in r²SCAN", "rows": ["In 10 (6 O and 1 H, was 6 O) 2.00 157 165 163 173 0.30", "O 125 (InGa2Zn) 2.13 -1.84 -3.47 -3.36 -3.59 0.82", "O 167 (In2Ga2) 2.57 -2.85 -2.95 -2.80 -3.07 0.75", "Ga 55 (4 O) 2.65 -20.9 -16.6 -16.7 -17.5 0.37", "Ga 40 (5 O) 2.70 -25.5 -25.1 -25.2 -26.2 0.59", "O 79 (In2GaZn, was InGaZn) 2.70 4.70 -4.00 -3.77 -4.18 0.67", "O 82 (In2Zn) 2.77 4.12 4.95 4.54 5.20 0.36", "O 103 (InGaZn) 3.03 -3.60 -3.67 -3.39 -3.89 0.55", "O 143 (InGaZn) 3.28 3.90 4.13 3.80 4.32 0.73", "O 132 (In3) 3.45 5.02 5.29 4.78 5.64 0.26", "Ga 57 (4 O) 3.51 -22.4 -20.7 -20.9 -21.5 0.21", "O 93 (In2Ga) 3.56 5.45 5.49 5.15 5.69 0.23", "In 3 (5 O) 3.62 -256 -245 -242 -261 0.50", "Zn 65 (4 O) 3.77 21.2 23.7 24.0 23.9 0.58", "O 101 (In2GaZn) 3.86 -2.23 -2.12 -1.98 -2.24 0.46", "Zn 62 (5 O) 3.98 25.7 28.2 28.9 -28.8 0.99"]}, "run_times": ["r²SCAN ground state, with core levels and field gradients, in VASP, 2 runs (174 to 175 atoms): 671 to 1,129 s each on 16 vCPUs (Intel Xeon).", "LAK ground state, with core levels and field gradients, in VASP (175 atoms): 808 s on 16 vCPUs (Intel Xeon).", "HSE06 ground state, with core levels and field gradients, in VASP (175 atoms): 3,672 s on 16 vCPUs (Intel Xeon)."]}